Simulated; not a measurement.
{"formula": "ZnBiP14", "space_group": "Pnma", "property": "orbital make-up of the electronic states", "method": {"name": "r²SCAN, with Löwdin's projections of the states", "program": "our DFT code", "known_error": "In our tests on 61 crystals, our DFT code and VASP agreed within 0.05 eV on a centre and 1 point on a share nine times in ten, but another choice of orbitals often changes a share by 10 to 60% of itself, and typically moves a centre by 0.1 eV, or by 0.3 for an early metal's d and 0.7 for a metal's p."}, "notes": ["Our DFT code projects the states on free atoms' orbitals, made orthogonal by Löwdin's method, and our own script averages over energy, so counts and shares are approximate.", "A shell's centre is the mean energy of the middle 80% of its filled states, over all its element's atoms, and its marks are the means around their 10% and 90% points. Its count includes its share of the bonds, so a formally empty shell has one too.", "In our tests against measurement (in arXiv:1505.05245 and arXiv:2007.11150), r²SCAN put the d states of Zn and Cd 1.6 to 3.2 eV too high.", "Energies are from the Fermi level, and states are counted down to −17 eV. A shell may have gaps between its marks, so its centre is a mean and needn't be a level. Weight in a distant band can pull a mark far out, and the centre too.", "Densities of states are of both spins, and are converged to about 5%, except beside narrow peaks and in dips. Those at the Fermi level are averaged over about 0.1 eV, so beside a steep edge they take in its tail.", "The rest of the states lies in shells that aren't named, such as most elements' outer s, or in no orbital, as between the atoms. Most metals' empty p shells aren't projected on, so their neighbours' counts and shares take in part of that weight.", "These states are calculated without spin–orbit coupling, which would split Bi 6p."], "values": {"filled_shells": {"Zn 3d": {"electrons_per_atom": 10.0, "centre_eV": -8.41, "lower_mark_eV": -8.8, "upper_mark_eV": -8.0}, "Bi 6s": {"electrons_per_atom": 1.9, "centre_eV": -11.76, "lower_mark_eV": -13.4, "upper_mark_eV": -6.3}, "Bi 6p": {"electrons_per_atom": 2.7, "centre_eV": -4.24, "lower_mark_eV": -9.1, "upper_mark_eV": -1.1}, "P 3p": {"electrons_per_atom": 3.4, "centre_eV": -5.37, "lower_mark_eV": -11.4, "upper_mark_eV": -2.5}}, "states_at_the_fermi_level_per_eV_per_atom": 0.23, "mean_states_per_eV_per_atom_in_ranges_from_the_fermi_level": {"−1.5 to 0 eV": 0.042, "−0.3 to 0 eV": 0.15, "0 to 0.3 eV": 0.32, "0 to 1.5 eV": 0.55}, "shares_at_the_fermi_level_percent": {"P 3p": 51, "Bi 6p": 24, "the rest": 25}, "states_at_the_fermi_level_per_eV_per_atom_of_its_element": {"Zn 3d": 0.004, "Bi 6s": 0.006, "Bi 6p": 0.86, "P 3p": 0.13}}, "structure": {"cell": {"a": 12.903, "b": 9.738, "c": 10.823}, "sites": [["Zn", "4c", 0.1751, 0.25, 0.0049], ["Bi", "4c", 0.3433, 0.25, 0.4216], ["P", "4c", 0.0369, 0.25, 0.1629], ["P", "4c", 0.0921, 0.25, 0.6091], ["P", "4c", 0.3173, 0.25, 0.1509], ["P", "4c", 0.4466, 0.25, 0.7772], ["P", "8d", 0.0303, 0.5767, 0.1482], ["P", "8d", 0.0606, 0.0803, 0.2938], ["P", "8d", 0.0861, 0.5793, 0.5875], ["P", "8d", 0.1382, 0.0519, 0.876], ["P", "8d", 0.1839, 0.0772, 0.6808]], "relaxed_in": "r²SCAN", "starting_structure": "a guess, made by putting other elements into another crystal's structure, and relaxing or resizing it with learned potentials"}, "ground_state": {"method": "r²SCAN", "program": "our DFT code", "energy_above_hull_meV_per_atom": 46, "magnetic_order": "none"}, "notes_on_the_results": {"notes": ["Within 1.5 eV of the Fermi level the density of states, per eV and atom and averaged over about 0.1 eV, is highest (0.65) at +1.15 eV. Unaveraged, it is under 0.002, as in a gap or a very light band, from about −1.55 to −0.40 eV.", "The remaining notes are on the crystal's structure and ground state.", "The ground state's Fermi level lies about 0.4 eV above a gap of about 1.2 eV, with 4 electrons between them for every 64 atoms."]}, "run_times": {"this_property": ["Our DFT code, r²SCAN single point with density of states (64 atoms, 48 k-points, 210-point k-mesh for the density of states): 4.6 min on 16 vCPUs (AMD EPYC)."]}}